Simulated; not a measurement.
{"formula": "C28H36S2", "space_group": "P-1", "property": "refractive index and optical absorption", "method": {"name": "r²SCAN+rVV10 by independent particles, moved to HSE06's gap, without excitons, local fields, phonons or spin–orbit coupling", "program": "dft", "known_error": "In our tests on three crystals of molecules or rare-gas atoms the refractive index was 6 to 9% too high, partly because their relaxed cells are denser than the measured ones."}, "notes": ["Local fields, which are strong in a molecule or a molecular ion, would lower the index most along its bonds, and can halve the birefringence.", "The onsets rest on HSE06's gap, which is too narrow in such crystals, and leave out excitons, which lower a real edge and so take back much of that error, or reverse it. In our two tests, that gap lay 0.3 and 0.4 eV above the measured edge of absorption.", "Coordinates of k are in the reciprocal axes of the conventional cell.", "The remaining notes are on the crystal's structure and ground state.", "In a crystal of molecules, the gap in r²SCAN+rVV10 was typically 35 to 45% narrower than by G₀W₀ in our tests."], "values": {"refractive_index_at_long_wavelengths": 1.84, "electronic_permittivity": 3.38, "refractive_index_at_589_nm": 1.92, "refractive_index_at_589_nm_by_polarisation": {"at 45° from c": 1.62, "at 44° from b": 1.92, "at 35° from a": 2.18}, "birefringence_at_long_wavelengths": 0.435, "birefringence_at_589_nm": 0.561, "abbe_number": 12, "onset_of_direct_absorption_at_1_per_μm_eV": 3.39, "onset_above_band_gap_eV": 0.03, "onset_of_direct_absorption_at_10_per_μm_eV": 3.4, "direct_absorption_at_589_nm_per_μm": 0, "efficiency_of_an_ideal_solar_cell_0.5_μm_thick_by_direct_absorption_percent": 1.7}, "structure": {"cell": {"a": 6.567, "b": 9.142, "c": 10.194, "alpha": 76.42, "beta": 76.09, "gamma": 71.35}, "sites": [["C", "2i", 0.009, 0.2128, 0.0318], ["C", "2i", 0.0296, 0.7832, 0.506], ["C", "2i", 0.0788, 0.4555, 0.0423], ["C", "2i", 0.1199, 0.2904, 0.0767], ["C", "2i", 0.1324, 0.615, 0.5694], ["C", "2i", 0.1469, 0.7003, 0.0506], ["C", "2i", 0.1448, 0.2013, 0.5755], ["C", "2i", 0.1919, 0.537, 0.0897], ["C", "2i", 0.2364, 0.0336, 0.645], ["C", "2i", 0.3077, 0.6003, 0.65], ["C", "2i", 0.3533, 0.4761, 0.1755], ["C", "2i", 0.3956, 0.0179, 0.7375], ["C", "2i", 0.4021, 0.4317, 0.7165], ["C", "2i", 0.43, 0.5874, 0.2001], ["H", "2i", 0.0047, 0.5658, 0.6375], ["H", "2i", 0.0407, 0.1448, 0.4131], ["H", "2i", 0.0414, 0.0867, 0.0604], ["H", "2i", 0.075, 0.277, 0.6536], ["H", "2i", 0.0997, 0.9893, 0.7057], ["H", "2i", 0.1575, 0.8326, 0.4378], ["H", "2i", 0.2019, 0.5434, 0.4882], ["H", "2i", 0.2407, 0.2239, 0.1403], ["H", "2i", 0.2382, 0.674, 0.7294], ["H", "2i", 0.2778, 0.2451, 0.5074], ["H", "2i", 0.2691, 0.386, 0.7818], ["H", "2i", 0.3157, 0.9586, 0.567], ["H", "2i", 0.3217, 0.0947, 0.8141], ["H", "2i", 0.4123, 0.3534, 0.2178], ["H", "2i", 0.4394, 0.6454, 0.5821], ["H", "2i", 0.4442, 0.8982, 0.7932], ["H", "2i", 0.4732, 0.3574, 0.6374], ["H", "2i", 0.4562, 0.9516, 0.3212], ["S", "2i", 0.3069, 0.7728, 0.1169]], "relaxed_in": "r²SCAN+rVV10", "starting_structure": "a measured one from the Crystallography Open Database"}, "ground_state": {"method": "r²SCAN+rVV10", "program": "dft", "energy_above_hull_meV_per_atom": 76, "magnetic_order": "none"}, "notes_on_the_results": {"notes": ["Every transition is moved up by 0.59 eV, which makes the least direct gap 3.39 eV, as in HSE06. The band gap in HSE06 is 3.37 eV, and without phonons nothing is absorbed between the two.", "The transition across r²SCAN+rVV10's least direct gap, at the zone-boundary point k = (0.5, 0.5, 0.5), is allowed: its Kane energy 2|p|²/m is 1.72 eV, as a mean over polarisations.", "Some polarisation reaches 1 per μm at 3.39 eV, and each has done so by 4.15 eV. But they don't all reach it at once until 5.29 eV.", "Up to 10 eV, the mean ε₂, smoothed by 0.1 eV, has 5 peaks, of which the lowest in energy and the most prominent are 2.6 at 3.6 eV, 2.9 at 4.0 eV, 2.7 at 4.9 eV and 1.3 at 7.2 eV."]}, "run_times": {"this_property": ["HSE06 single point with band energies (66 atoms, 18 k-points, bands at 6 k-points): 25 s on 32 vCPUs (Intel Xeon).", "r²SCAN+rVV10 single point with independent-particle optics (66 atoms, 40 k-points, 225 bands, k·p interpolation between the k-points): 40 s on 16 vCPUs (AMD EPYC).", "r²SCAN+rVV10 single point with independent-particle optics (66 atoms, 40 k-points, 1 k-point for the optics, 89 empty bands): 29 s on 16 vCPUs (AMD EPYC).", "Together these used 32 vCPU-minutes."]}}